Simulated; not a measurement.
{"formula": "Pd4CuAg3", "space_group": "I4/mmm", "property": "relaxed structure and formation energy", "method": {"name": "r²SCAN", "program": "dft", "known_error": "On alloys and other crystals with few anions or none in our tests, it missed measured formation enthalpies by 0.05 eV per atom and volumes by 1.5% on average. Its competing phases and elements may have used any of our builds. Put on one zero, their energies agreed within 0.13 meV per atom in nine of ten, but about one magnetic run in fifty ended in another state."}, "notes": ["A learned potential took the relaxation's first steps, and DFT finished it. No distortion of lower symmetry was looked for, except any that an order of spins or orbitals brings, so the crystal may be unstable against one.", "The hull is built from a list of measured and predicted phases of these elements, in the same method. Most of those were relaxed by a learned potential and then loosely by DFT, which in a few left the potential's cell as it was.", "In our tests the cohesive energies of 22 transition metals missed by 0.4 eV per atom on average, and a compound carries its elements' errors in proportion.", "The states at the Fermi level are averaged over about 0.1 eV.", "A label such as Ag1 counts that element's sites, in the structure's order.", "The formation energy is relative to fcc Pd (ferromagnetic in r²SCAN, unlike the real metal; the moments lower that metal by about 10 meV per Pd atom), fcc Cu and fcc Ag.", "Our list of phases has no other structure of this formula, so none was compared."], "values": {"formation_energy_eV_per_atom": -0.05, "energy_above_hull_meV_per_atom": 38, "cohesive_energy_eV_per_atom": 3.66, "band_gap_eV": 0.0, "states_at_fermi_level_per_eV_per_atom": 0.41, "unenhanced_sommerfeld_coefficient_mJ_per_K2_per_mol_of_atoms": 0.98, "density_g_per_cm3": 11.0, "volume_Å3_per_atom": 15.34, "magnetic_order": "none", "dimensions_of_bonding": 3, "is_polar": false, "nearest_neighbours_Å": {"Pd–Ag": 2.74, "Pd–Cu": 2.74, "Ag–Ag": 2.79}, "neighbours": {"Pd": "2 Cu at 2.74 Å, 6 Ag (2 at 2.74 and 4 at 2.84 Å) and 4 Pd at 2.79 Å [cuboctahedron]", "Cu": "8 Pd at 2.74 Å and 4 Ag at 2.79 Å [cuboctahedron]", "Ag1": "8 Pd at 2.74 Å and 4 Cu at 2.79 Å [cuboctahedron]", "Ag2": "4 Ag at 2.79 Å and 8 Pd at 2.84 Å [cuboctahedron]"}, "shortest_distances_of_other_pairs_Å": {"Cu–Cu": 3.95}, "lowest_mixture_of_other_formulas": [{"formula": "PdAg", "space_group": "R-3m", "share_of_atoms": 0.75, "formation_energy_eV_per_atom": -0.076, "structure_is_from": "the Materials Project"}, {"formula": "PdCu", "space_group": "Pm-3m", "share_of_atoms": 0.25, "formation_energy_eV_per_atom": -0.124, "structure_is_from": "the Materials Project"}], "energy_above_that_mixture_meV_per_atom": 38}, "structure": {"cell": {"a": 3.945, "c": 15.77}, "sites": [["Pd", "8g", 0, 0.5, 0.1203], ["Cu", "2a", 0, 0, 0], ["Ag", "2b", 0, 0, 0.5], ["Ag", "4e", 0, 0, 0.2499]], "relaxed_in": "r²SCAN", "before_relaxation": {"source": "a calculated one from the Alexandria database", "space_group": "I4/mmm", "cell": {"a": 3.993, "c": 16.02}, "sites": [["Pd", "8g", 0, 0.5, 0.1203], ["Cu", "2a", 0, 0, 0], ["Ag", "2b", 0, 0, 0.5], ["Ag", "4e", 0, 0, 0.2498]]}}, "notes_on_the_results": {"notes": ["No lower state came from starting with parallel spins."]}, "run_times": {"relaxation_and_ground_state": ["The learned potential PET-MAD, first guess at the structure, which DFT may not use (8 atoms): 13 s on 4 vCPUs (AMD EPYC).", "r²SCAN single point, 5 runs (8 atoms): from 6 s (243 k-points, light settings) to 16 s (800 k-points) on 4 vCPUs (AMD EPYC), summing to 48 s.", "r²SCAN relaxation (8 atoms, 400 k-points, 5 steps): 26 s on 4 vCPUs (AMD EPYC).", "r²SCAN single point with band energies (8 atoms, 400 k-points, bands at 172 k-points): 22 s on 4 vCPUs (AMD EPYC).", "Together these used 7.3 vCPU-minutes."]}}